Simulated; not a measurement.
{"formula": "CrAu12Zn3", "space_group": "P4/mmm", "property": "orbital make-up of the electronic states", "method": {"name": "r²SCAN, with Löwdin's projections of the states", "program": "our DFT code", "known_error": "In our tests on 61 crystals, our DFT code and VASP agreed within 0.05 eV on a centre and 1 point on a share nine times in ten, but another choice of orbitals often changes a share by 10 to 60% of itself, and typically moves a centre by 0.1 eV, or by 0.3 for an early metal's d and 0.7 for a metal's p."}, "notes": ["Our DFT code projects the states on free atoms' orbitals, made orthogonal by Löwdin's method, and our own script averages over energy, so counts and shares are approximate.", "A shell's centre is the mean energy of the middle 80% of its filled states, over all its element's atoms, and its marks are the means around their 10% and 90% points. Its count includes its share of the bonds, so a formally empty shell has one too.", "In our tests against measurement (in arXiv:1505.05245 and arXiv:2007.11150), r²SCAN put the d states of Zn and Cd 1.6 to 3.2 eV too high.", "Energies are from the Fermi level, and states are counted down to −12 eV, or −17 for Cr 3d and Zn 3d. A shell may have gaps between its marks, so its centre is a mean and needn't be a level. Weight in a distant band can pull a mark far out, and the centre too.", "Densities of states are of both spins, and are converged to about 5%, except beside narrow peaks and in dips. Those at the Fermi level are averaged over about 0.1 eV, so beside a steep edge they take in its tail.", "These states are calculated without spin–orbit coupling, which would split Au 5d.", "The remaining notes are on the crystal's structure and ground state.", "r²SCAN puts the magnetic metals Cr, Fe and Co too low in energy beside many of their compounds, so one that has been made can seem unstable, most of all where that element is among its competing phases.", "r²SCAN can give a metal moments that are too large, or that the real one lacks, and can choose the wrong order."], "caution": "Some of these results are doubtful; see the notes after them.", "structure": {"cell": {"a": 4.06, "c": 16.272}, "sites": [["Cr", "1a", 0, 0, 0], ["Au", "1c", 0.5, 0.5, 0], ["Au", "1d", 0.5, 0.5, 0.5], ["Au", "2h", 0.5, 0.5, 0.2515], ["Au", "4i", 0, 0.5, 0.1266], ["Au", "4i", 0, 0.5, 0.3756], ["Zn", "1b", 0, 0, 0.5], ["Zn", "2g", 0, 0, 0.25]], "relaxed_in": "r²SCAN", "starting_structure": "a calculated one from the Alexandria database"}, "values": {"filled_shells": {"Cr 3d": {"electrons_per_atom": 5.0, "centre_eV": -1.46, "lower_mark_eV": -4.8, "upper_mark_eV": -0.6}, "Au 5d": {"electrons_per_atom": 9.8, "centre_eV": -4.75, "lower_mark_eV": -6.7, "upper_mark_eV": -2.8}, "Zn 3d": {"electrons_per_atom": 10.0, "centre_eV": -7.85, "lower_mark_eV": -8.1, "upper_mark_eV": -6.9}}, "states_at_the_fermi_level_per_eV_per_atom": 0.32, "mean_states_per_eV_per_atom_in_ranges_from_the_fermi_level": {"−1.5 to 0 eV": 0.39, "−0.3 to 0 eV": 0.35, "0 to 0.3 eV": 0.28, "0 to 1.5 eV": 0.29}, "shares_at_the_fermi_level_percent": {"Au 5d": 24, "Cr 3d": 8, "the rest": 68}, "states_at_the_fermi_level_per_eV_per_atom_of_its_element": {"Cr 3d": 0.38, "Au 5d": 0.1, "Zn 3d": 0.003}}, "ground_state": {"method": "r²SCAN", "program": "our DFT code", "energy_above_hull_meV_per_atom": 31, "magnetic_order": "ferromagnetic", "kind_of_order_is_decided_in_this_method": false}, "notes_on_the_results": {"notes": ["Within 1.5 eV of the Fermi level the density of states, per eV and atom and averaged over about 0.1 eV, is highest (0.70) at −0.85 eV. It stays above half of that from −1.18 to −0.12 eV. Within 1.5 eV of the Fermi level it is lowest (0.16) at −1.35 eV.", "The rest of the states lies in shells that aren't named, such as most elements' outer s, or in no orbital, as between the atoms. At the Fermi level it is so large that the named shells are a poor description. Most metals' empty p shells aren't projected on, so their neighbours' counts and shares take in part of that weight.", "The remaining notes are on the crystal's structure and ground state.", "The magnetic order is undecided, since the lowest states are too close to rank with confidence."]}, "run_times": {"this_property": ["Our DFT code, r²SCAN single point with density of states, 2 runs (16 atoms, 1,024-point k-mesh for the density of states, spin-polarised): 3.3 min (243 k-points) and 3.3 min (676 k-points) on 16 vCPUs (Intel Xeon)."]}}